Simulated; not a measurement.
{"formula": "Sc2NiCu6", "space_group": "C2/m", "property": "optical response and colour of a metal", "method": {"name": "r²SCAN", "program": "dft", "known_error": "In our tests on 21 metals, its reflectance near 633 nm missed the measured one by 4 percentage points in the median, but by 19 to 28 in copper, TiN and AuAl₂, and in an earlier test by 38 in VN."}, "notes": ["The spectrum is that of independent particles, without local fields or spin–orbit coupling. The free electrons' damping isn't calculated, but taken as 0.1 eV. The transitions between bands are smeared by 0.1 eV, and their lifetimes, which would smooth peaks and dips, are left out.", "A reflectance is a flat surface's at normal incidence, and the colour is that of its mirror reflection in daylight. They and ε are means over polarisations. The film is free-standing and has that mean ε, and the sunlight is AM1.5G. The sphere is far smaller than the wavelength, and a value for a range is a mean over photon energy.", "r²SCAN puts the filled d bands of Cu too high, so any transitions from them begin too low, in a true metal by some tenths of an eV.", "The lowest plasmon is taken as the first energy at which ε₁ rises through zero with an ε₂ under 2, or under 5 if that zero is sharp. The strongest peak of energy loss can lie far higher. Over 8 eV ε₁ often grazes zero, so the plasmon can be many eV wide, and another zero could have counted. Its energy hasn't been tested against measurement."], "values": {"unscreened_plasma_energy_of_free_electrons_eV": 4.23, "least_unscreened_plasma_energy_over_polarisations_eV": 3.65, "polarisation_of_plasmon_and_onset": "in the direction in which the crystal conducts best", "lowest_plasmon_eV": 12.33, "interband_onset_eV": null, "reflectance_percent": {"450 nm": 50, "550 nm": 52, "633 nm": 56, "650 nm": 57}, "permittivity_at_633_nm": {"ε1": -2.6, "ε2": 20}, "interband_ε2": {"0.5 eV": 72, "0.75 eV": 39, "1 eV": 30, "1.25 eV": 25, "1.5 eV": 23, "2 eV": 19, "3 eV": 14, "5 eV": 7.6}, "plasmonic_quality_−ε1/ε2_at_633_nm": 0.13, "colour_CIELAB": {"L*": 78, "a*": 2, "b*": 3, "C*": 3}, "sunlight_absorbed_by_an_opaque_piece_percent": 41, "daylight_through_a_10_nm_film_percent": 25, "width_of_hyperbolic_range_eV": 0.0, "absorption_of_a_small_sphere_in_water_um2_per_um3": {"400 to 700 nm": 16, "700 to 1350 nm": 5.6}, "mean_interband_ε2_from_800_to_2500_nm": 34}, "structure": {"cell": {"a": 11.708, "b": 3.636, "c": 6.027, "beta": 110.13}, "sites": [["Sc", "4i", 0.4408, 0, 0.6856], ["Ni", "2a", 0, 0, 0], ["Cu", "4i", 0.1163, 0, 0.6803], ["Cu", "4i", 0.2286, 0, 0.3207], ["Cu", "4i", 0.3276, 0, 0.0033]], "relaxed_in": "r²SCAN", "starting_structure": "a calculated one from the Alexandria database"}, "ground_state": {"method": "r²SCAN", "program": "dft", "energy_above_hull_meV_per_atom": 101, "magnetic_order": "none"}, "notes_on_the_results": {"notes": ["The free electrons' plasma energy is 4.23 eV (4.8 along b, 4.2 at 27° from c and 3.6 at 47° from a). The plasmon is given for light polarised in the direction in which the crystal conducts best. With the transitions between bands, the lowest plasmon lies at 12.33 eV, where that polarisation's ε₁ rises through zero and ε₂, with the free electrons' part, is 1.2.", "For light polarised in the direction in which the crystal conducts best, the ε₂ of the transitions between bands is already over 1 at 0.3 eV, the lowest energy that is looked at, so no onset is given. A clear window, in which it stays under 1 just above the plasmon, is looked for only where the plasmon lies under 5 eV.", "At 633 nm, by axis, ε is −6.7 + 20i at 11° from c, −4.7 + 19i along b and 3.7 + 20i at 31° from a. Depending on the polarisation, the reflectance runs from 52 to 59%, a contrast of 7 points.", "The absorption of a small sphere of it in water has no strong, clear peak between 0.5 and 5 eV, but rises to 70 μm² per μm³ by 5 eV. The sphere's plasmon needs ε₁ near −3.5 and a small ε₂.", "From 0.84 eV to 3.44 eV, ε₁ is negative for one polarisation and positive for another. But to count as hyperbolic it has to be larger in size than ε₂ in both, and no such range is 0.05 eV wide. Within that stretch it comes nearest at 1.58 eV, where ε is −5.3 + 22i along b and 5.6 + 23i at 48° from a."]}, "run_times": {"this_property": ["r²SCAN single point with independent-particle optics (9 atoms, 525 k-points, 133 bands, k·p interpolation between the k-points): 3.4 min on 4 vCPUs (Intel Xeon)."]}}